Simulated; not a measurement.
{"formula": "K3PmBi2Se6", "space_group": "C2/m", "property": "band gap", "method": {"name": "HSE06, without phonons or spin–orbit coupling, but for the values that name the coupling", "program": "Our DFT code (and our DFT code for the ground state's spin–orbit coupling)", "known_error": "In our tests on 56 compounds of Tl, Pb or Bi, HSE06 without spin–orbit coupling missed the measured gap by 0.5 eV on average, and was usually too wide."}, "notes": ["Real 4f levels can lie within the gap, and absorb light below it.", "In our tests on 16 gaps under 4 eV, HSE06 with the coupling was 0.2 eV narrower than measured on average, and it can be 1 eV narrower in an ionic crystal.", "Coordinates of k are in the reciprocal axes of the conventional cell.", "The remaining notes are on the crystal's structure and ground state.", "Pm is calculated as trivalent, with its 4f electrons held in the core, so their moment and levels are left out. Its PAW file is pslibrary's, regenerated with an added f projector that was set by agreement with VASP."], "values": {"band_gap_eV": 2.59, "gap_type": "indirect", "valence_top_at": "zone-boundary point k = (0, 1, 0)", "conduction_bottom_at": "zone-boundary point k = (0, 0, 0.5)", "least_direct_gap_eV": 2.66, "least_direct_gap_at": "zone-boundary point k = (0, 0, 0.5)", "band_gap_with_spin_orbit_eV": 1.98, "least_direct_gap_with_spin_orbit_eV": 2.06}, "structure": {"cell": {"a": 7.401, "b": 12.82, "c": 7.979, "beta": 108}, "sites": [["K", "2a", 0, 0, 0], ["K", "4g", 0, 0.332, 0], ["Pm", "2d", 0, 0.5, 0.5], ["Bi", "4h", 0, 0.1666, 0.5], ["Se", "4i", 0.2385, 0, 0.7149], ["Se", "8j", 0.2379, 0.3334, 0.7144]], "relaxed_in": "r²SCAN+rVV10", "starting_structure": "a calculated one from the Alexandria database"}, "ground_state": {"method": "r²SCAN+rVV10", "program": "Our DFT code, and our DFT code for spin–orbit coupling", "energy_above_hull_meV_per_atom": 0, "band_gap_eV": 2.3, "band_gap_with_spin_orbit_eV": 1.69, "magnetic_order_without_4f_moments": "none"}, "notes_on_the_results": {"notes": ["The gap with spin–orbit coupling is HSE06's, less the 0.61 eV that the coupling takes from the gap in r²SCAN+rVV10 on this structure. That is only an estimate. The least direct gap with it is estimated in the same way. HSE06 itself wasn't run with the coupling, which the build that ran it can't add with 4f electrons in the core.", "The remaining notes are on the crystal's structure and ground state.", "The earlier builds can't add it with PAW files that hold 4f electrons in the core. The two runs' gaps are 1.69 eV with the coupling and 2.30 eV without it, and the gap that is given adds that change to the ground state's own."]}, "run_times": {"this_property": ["Our DFT code, HSE06 single point with band energies (12 atoms, 3×3×3 k-mesh, bands at 6 k-points): 2.2 min on 16 vCPUs (Intel Xeon)."]}}